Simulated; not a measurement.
{"formula": "MnTi3S6", "space_group": "R-3", "property": "electric field gradients and quadrupole couplings", "method": {"name": "r²SCAN", "program": "dft", "known_error": "In our tests on 74 crystals, none a known magnet or with a U, 83 quadrupole couplings lay typically 10% from the measured ones, but small ones can be far off, and in four salts with nearly degenerate d orbitals Fe's Mössbauer splittings were mostly 1.6 to 3 times too large."}, "notes": ["The gradients are for atoms at rest. Vzz is the tensor's principal value of largest size. A coupling is the size of eQVzz/h, for the isotope's tabulated quadrupole moment Q (Stone, IAEA, INDC(NDS)-0833, 2021). A site's number counts its element's sites in the structure's order.", "The gradients are those of the magnetic state, whose order, uneven filling of the orbitals or slight distortion can give a site a gradient or an asymmetry that the structure's symmetry forbids. Where it makes a site's atoms differ, the largest is given. An NQR line leaves out the hyperfine field of that order, which would split it.", "The remaining notes are on the crystal's structure and ground state.", "Without a U, r²SCAN can turn an insulating sulfide or selenide with moments into a metal, as r²SCAN did GaV₄S₈ in our tests, though most such metals had no gap in HSE06 either.", "r²SCAN can give a metal moments that are too large, or that the real one lacks, and can choose the wrong order."], "caution": "Some of these results are doubtful; see the notes after them.", "structure": {"cell": {"a": 5.954, "c": 17.903}, "sites": [["Mn", "3a", 0, 0, 0], ["Ti", "3b", 0, 0, 0.5], ["Ti", "6c", 0, 0, 0.1698], ["S", "18f", 0.0026, 0.3331, 0.0865]], "relaxed_in": "r²SCAN", "starting_structure": "a calculated one from the Alexandria database"}, "values": {"sites": {"Mn": {"Vzz_1e21_V_per_m2": -2.29, "asymmetry": 0.0, "Vzz_axis": "along c", "isotope": "55Mn", "quadrupole_coupling_size_MHz": 18.3, "highest_NQR_line_MHz": 5.49}, "Ti1": {"Vzz_1e21_V_per_m2": -1.89, "asymmetry": 0.0, "isotope": "49Ti", "quadrupole_coupling_size_MHz": 11.3, "highest_NQR_line_MHz": 2.42}, "Ti2": {"Vzz_1e21_V_per_m2": -2.76, "asymmetry": 0.0, "isotope": "49Ti", "quadrupole_coupling_size_MHz": 16.5, "highest_NQR_line_MHz": 3.53}, "S": {"Vzz_1e21_V_per_m2": 2.35, "asymmetry": 0.3, "isotope": "33S", "quadrupole_coupling_size_MHz": 3.94, "highest_NQR_line_MHz": 2.0}}}, "ground_state": {"method": "r²SCAN", "program": "dft", "energy_above_hull_meV_per_atom": 0, "magnetic_order": "ferrimagnetic"}, "notes_on_the_results": {"notes": ["By Löwdin's projections, Mn's d orbitals hold 5.42 electrons, and dxy + dx²−y² − (dxz + dyz)/2 − dz² is −0.09, with z along the axis of Vzz. These counts move charge from anions to cations, so they compare only between sites with like neighbours, and to about 0.03 electron. A positive imbalance makes Vzz more positive, but uneven p orbitals, which aren't counted, often outweigh it.", "At Ti1, Ti2 and S, a coarser mesh of k-points may change the gradient by up to a quarter, or by 0.04 × 10²¹ V/m² where it is small."]}, "run_times": {"this_property": ["r²SCAN single point with electric field gradients, 2 runs (10 atoms, spin-polarised): 49 s (11×11×11 k-mesh) and 93 s (2,560 k-points) on 16 vCPUs (AMD EPYC).", "r²SCAN single point (10 atoms, 1,024 k-points, spin-polarised): 47 s on 16 vCPUs (AMD EPYC).", "Together these used 50 vCPU-minutes."]}}